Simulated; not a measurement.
{"material": "A free film of monoclinic (P2₁/c) Hf0.5Zr0.5O2 with (-111) faces, 6 layers of cations thick, at its crystal's own lattice, with 2 × (H2O taken up) on each face of the cell, doped with 1 × (1 Ti for Hf) in the cell", "series": ["A free film of monoclinic (P2₁/c) Hf0.5Zr0.5O2 with (-111) faces, 6 layers of cations thick, at its crystal's own lattice, with both faces ended alike, doped with 1 × (1 Ti for Hf) in the cell. What changes is the ending.", "A free film of a compound in the phase monoclinic (P2₁/c) with (-111) faces, 6 layers of cations thick, at its crystal's own lattice, with 2 × (H2O taken up) on each face of the cell, doped with 1 × (1 Ti for the host's cation) in the cell. What changes is the compound.", "A free film of monoclinic (P2₁/c) Hf0.5Zr0.5O2 with (-111) faces, 6 layers of cations thick, at its crystal's own lattice, with 2 × (H2O taken up) on each face of the cell, doped with 1 × (a dopant's neutral group) in the cell. What changes is the dopant.", "A free film of Hf0.5Zr0.5O2, 6 layers of cations thick, with 4 in each, at its crystal's own lattice, with 2 × (H2O taken up) on each face of the cell, doped with 1 × (1 Ti for Hf) in the cell. What changes is the phase and its face."], "method": "Plane-wave PAW DFT in VASP 6.6.1, with static nuclei and a 600 eV cutoff, on a neutral periodic film of Zr12Hf11TiO52H8 with 14 Å of vacuum and a dipole correction. It was cut from the crystal's r²SCAN+rVV10 structure (indexed on a cell of 5.107, 5.209 and 5.268 Å at 90.0°, 99.2° and 90.0°), with a face of 6.726 × 7.295 Å at 63.6°. Hf and Zr fill alternate planes, which cross the film. Energies are on a 1×2 k-mesh that is shifted off Γ. Levels are on a 2×2 one with Γ, which can miss a band's edge, and so are HSE06's energies, as differences from r²SCAN+rVV10's. One-shot HSE06 is HSE06's energy and levels on r²SCAN+rVV10's orbitals, without self-consistency. There is no vibrational energy, substrate or electrode. The cell has 24 cation sites, 4 in each layer, so the dopants aren't dilute. At each depth the learned potential PET-MAD, with an electrostatic term of ours, searched their sites and surroundings, from the undoped film's r²SCAN+rVV10 structure. The dopants stay in the named layers of cations, or for an anion beside them, and anything that only balances their charge may lie about a layer further. The middle is only 2 layers under a face's, so it isn't the bulk. It is both central layers, which dopants may share, so the sign of the vacuum's step there can depend on which the search took. The faces' water and hydroxyls start as in the undoped film. Their protons may move, and their O may be replaced or taken, but they weren't otherwise searched again. A vacancy is the undoped film's site that ends empty, so one at an adsorbed water's or hydroxyl's place means that this has filled the vacancy in the lattice. A dopant may also take a Zr's place, and that Zr then takes a nearby Hf's in its layer. r²SCAN+rVV10 relaxed the lowest few, with every atom free and steps from PET-MAD, and the other functionals' values are single points on the lowest that keeps the phase, or failing that the lowest. For the solution energy the undoped film takes up 1 cation of rutile TiO2 and gives off 1 cation of monoclinic HfO2. By our own mark, a doped film keeps its phase if the bonds of the half of its cations that lie furthest from the dopants are, as vectors, within 0.16 Å of the undoped film's on average.", "known_errors": ["r²SCAN+rVV10's segregation energies, against 4 estimated from annealed surfaces (Y in ZrO2 and Al2O3, Ca in MgO and Mg in Al2O3): 143% off on average (our mark is 50%), and 3 are too large in size; 4 of 4 have the right sign. This missed our marks. Their trends across dopants, and the solution energies, are unchecked.", "The crystals' ionisation energies in HSE06, one-shot or self-consistent, against 9 from photoemission on oxides and GaN: 7% off on average (our mark is 10%), and 3 are too large in size; the changes between them are 71% off (mark 50%), and 24 of 27 go the right way. This missed our marks.", "A search with twice the effort, from another seed, found a lower form, by over 0.05 eV a cell, in 3 of 35 of the dopants' depths that keep their phase. The largest gain was 1.05 eV a cell, or 70% of their mean solution energy.", "With hydrogen on the faces, the levels depend on which of several nearly tied arrangements is lowest. In 33 of our first 94 watered films with several forms, those within 0.1 eV of each other differed by over 0.5 eV in the vacuum's step, and by up to 1.9 eV, or 30% of an ionisation energy.", "In PBEsol, Quantum ESPRESSO's energies for each area differ from VASP's by 1.1% on average, in 82 of our bare films.", "On average over the 306 of our bare Hf0.5Zr0.5O2 films that had both, one-shot HSE06 differs from self-consistent HSE06 by 0.2% in the energy for each area, +0.05 eV (+0.6%) in the ionisation energy and +0.13 eV (+2.4%) in the gap.", "A dopant's own empty level may be further off. One-shot gaps are wider than self-consistent ones by 10% in TiO2, 32% in CeO2, and within 5% of them in our other compounds that had both.", "A doped film often has several nearly tied forms, and which is lowest can change the vacuum's step by 1 eV, or as much as its whole size."], "thickness_at_the_crystal's_density_nm": 1.89, "segregation_energy_eV_per_Ti": {"about": "The film's energy with the dopants there, over that with them in its middle.", "in the top layer": {"r²SCAN+rVV10": -0.181, "r²SCAN": -0.166, "PBEsol": -0.155, "LDA": -0.154, "one-shot HSE06": -0.148, "methods_agree_on_the_sign": "yes"}, "in the second layer": {"r²SCAN+rVV10": -0.016, "r²SCAN": 0.001, "PBEsol": -0.004, "LDA": -0.031, "one-shot HSE06": 0.004, "methods_agree_on_the_sign": "too close to tell"}}, "about_the_edges": "Against the vacuum beside each face. The film's own edges are its last filled and first empty levels, wherever in the film they lie.", "the_undoped_film's_own_edges_eV": {"r²SCAN+rVV10": {"top": {"ionisation_energy": 6.58, "electron_affinity": 2.27}, "bottom": {"ionisation_energy": 6.54, "electron_affinity": 2.23}, "gap": 4.31}, "one-shot HSE06": {"top": {"ionisation_energy": 7.31, "electron_affinity": 1.82}, "bottom": {"ionisation_energy": 7.27, "electron_affinity": 1.78}, "gap": 5.49}}, "about_the_sites": "Coordinations are Hoppe's effective ones, with their weighted bond lengths, and charges are Bader's.", "with_the_dopants": {"in the top layer": {"search": "PET-MAD relaxed 354 starts, of which 0 left the phase, and r²SCAN+rVV10 relaxed 4. Of PET-MAD's starts, 6 came from the forms that like dopants or hosts take. The others ended +0.03, +0.11 and +0.23 eV from this one.", "r²SCAN+rVV10_change_in_the_bonds_far_from_them_A": 0.0, "that_change_in_each_layer_from_the_top_A": [0.1, 0.02, 0.01, 0.0, 0.0, 0.0], "solution_energy_eV_per_Ti": {"r²SCAN+rVV10": 0.166, "r²SCAN": 0.179, "PBEsol": 0.148, "LDA": 0.191, "one-shot HSE06": 0.264, "methods_agree_on_the_sign": "yes"}, "change_from_the_undoped_film_in_the_top's_vacuum_over_the_bottom's_eV": {"r²SCAN+rVV10": 0.12, "r²SCAN": 0.12, "PBEsol": 0.11, "LDA": 0.11}, "the_film's_own_edges_eV": {"r²SCAN+rVV10": {"top": {"ionisation_energy": 6.66, "electron_affinity": 3.19}, "bottom": {"ionisation_energy": 6.51, "electron_affinity": 3.03}, "gap": 3.47}, "one-shot HSE06": {"top": {"ionisation_energy": 7.4, "electron_affinity": 2.29}, "bottom": {"ionisation_energy": 7.24, "electron_affinity": 2.13}, "gap": 5.11}}, "r²SCAN+rVV10_sites": [{"what": "Ti", "depth_under_the_top_layer_A": -0.12, "coordination": 4.7, "bond_A": 1.949, "bader_charge_e": 2.32}]}, "in the second layer": {"search": "PET-MAD relaxed 350 starts, of which 0 left the phase, and r²SCAN+rVV10 relaxed 3. Of PET-MAD's starts, 2 came from the forms that like dopants or hosts take. The others ended +0.08 and +0.21 eV from this one.", "r²SCAN+rVV10_change_in_the_bonds_far_from_them_A": 0.01, "that_change_in_each_layer_from_the_top_A": [0.04, 0.08, 0.03, 0.01, 0.0, 0.01], "solution_energy_eV_per_Ti": {"r²SCAN+rVV10": 0.33, "r²SCAN": 0.347, "PBEsol": 0.299, "LDA": 0.314, "one-shot HSE06": 0.416, "methods_agree_on_the_sign": "yes"}, "change_from_the_undoped_film_in_the_top's_vacuum_over_the_bottom's_eV": {"r²SCAN+rVV10": 0.18, "r²SCAN": 0.18, "PBEsol": 0.17, "LDA": 0.17}, "the_film's_own_edges_eV": {"r²SCAN+rVV10": {"top": {"ionisation_energy": 6.68, "electron_affinity": 3.3}, "bottom": {"ionisation_energy": 6.47, "electron_affinity": 3.08}, "gap": 3.38}, "one-shot HSE06": {"top": {"ionisation_energy": 7.41, "electron_affinity": 2.33}, "bottom": {"ionisation_energy": 7.2, "electron_affinity": 2.11}, "gap": 5.09}}, "r²SCAN+rVV10_sites": [{"what": "Ti", "depth_under_the_top_layer_A": 3.07, "coordination": 6.0, "bond_A": 2.019, "bader_charge_e": 2.35}]}, "in the middle": {"search": "PET-MAD relaxed 179 starts, of which 0 left the phase, and r²SCAN+rVV10 relaxed 2. Of PET-MAD's starts, 5 came from the forms that like dopants or hosts take. The others ended +0.04 eV from this one.", "r²SCAN+rVV10_change_in_the_bonds_far_from_them_A": 0.01, "that_change_in_each_layer_from_the_top_A": [0.01, 0.02, 0.04, 0.08, 0.02, 0.01], "solution_energy_eV_per_Ti": {"r²SCAN+rVV10": 0.346, "r²SCAN": 0.346, "PBEsol": 0.303, "LDA": 0.345, "one-shot HSE06": 0.412, "methods_agree_on_the_sign": "yes"}, "change_from_the_undoped_film_in_the_top's_vacuum_over_the_bottom's_eV": {"r²SCAN+rVV10": 0.11, "r²SCAN": 0.11, "PBEsol": 0.11, "LDA": 0.11}, "the_film's_own_edges_eV": {"r²SCAN+rVV10": {"top": {"ionisation_energy": 6.61, "electron_affinity": 3.21}, "bottom": {"ionisation_energy": 6.46, "electron_affinity": 3.07}, "gap": 3.39}, "one-shot HSE06": {"top": {"ionisation_energy": 7.34, "electron_affinity": 2.24}, "bottom": {"ionisation_energy": 7.19, "electron_affinity": 2.09}, "gap": 5.1}}, "r²SCAN+rVV10_sites": [{"what": "Ti", "depth_under_the_top_layer_A": 9.11, "coordination": 5.5, "bond_A": 1.999, "bader_charge_e": 2.33}]}}, "r²SCAN+rVV10_structure_with_the_dopants_in_the_top_layer": {"cell_A": [[6.726, 0.0, 0.0], [3.239, 6.537, 0.0], [0.0, 0.0, 34.9]], "fractional_positions": {"H": "0.2569 0.3765 0.7992; 0.6933 0.4881 0.7965; 0.9455 0.3310 0.7939; 0.3832 0.9976 0.7754; 0.9904 0.5321 0.2235; 0.4813 0.1798 0.2075; 0.7357 0.0300 0.2069; 0.1783 0.1158 0.2008", "O": "0.7898 0.3436 0.7934; 0.1888 0.3153 0.7827; 0.4466 0.8624 0.7635; 0.8573 0.9735 0.7487; 0.3978 0.5118 0.7427; 0.8258 0.5272 0.7271; 0.0965 0.1327 0.7264; 0.4925 0.1668 0.7080; 0.0583 0.6990 0.7009; 0.4083 0.8099 0.6912; 0.7768 0.2458 0.6724; 0.1510 0.3524 0.6619; 0.7043 0.8726 0.6568; 0.3905 0.5211 0.6400; 0.1138 0.8994 0.6312; 0.7937 0.5478 0.6172; 0.3568 0.0684 0.6123; 0.7141 0.1842 0.6014; 0.0919 0.5984 0.5811; 0.4524 0.7213 0.5712; 0.0085 0.2457 0.5657; 0.6951 0.8906 0.5517; 0.4185 0.2666 0.5401; 0.0963 0.9166 0.5272; 0.6599 0.4378 0.5217; 0.0155 0.5580 0.5103; 0.3972 0.9640 0.4915; 0.7561 0.0893 0.4809; 0.3135 0.6132 0.4746; 0.9998 0.2583 0.4613; 0.7229 0.6340 0.4493; 0.4013 0.2839 0.4363; 0.9635 0.8063 0.4314; 0.3193 0.9257 0.4206; 0.7008 0.3341 0.4004; 0.0600 0.4581 0.3904; 0.6163 0.9814 0.3845; 0.3048 0.6255 0.3701; 0.0272 0.0021 0.3603; 0.7038 0.6533 0.3459; 0.2649 0.1763 0.3407; 0.6315 0.2823 0.3292; 0.0015 0.7045 0.3106; 0.3625 0.8322 0.3015; 0.9182 0.3562 0.2932; 0.6011 0.9933 0.2760; 0.3281 0.3755 0.2716; 0.0158 0.0119 0.2573; 0.5594 0.5520 0.2527; 0.9375 0.6624 0.2367; 0.2436 0.1827 0.2165; 0.6343 0.1739 0.2092", "Zr": "0.7264 0.2839 0.7310; 0.6997 0.8350 0.7182; 0.0348 0.6590 0.6388; 0.9909 0.2104 0.6275; 0.3373 0.0296 0.5487; 0.2968 0.5784 0.5362; 0.6425 0.3962 0.4578; 0.6000 0.9464 0.4462; 0.9454 0.7650 0.3683; 0.9052 0.3136 0.3550; 0.2407 0.1374 0.2759; 0.2077 0.6880 0.2680", "Ti": "0.2056 0.8520 0.7295", "Hf": "0.1800 0.3926 0.7250; 0.5087 0.2126 0.6470; 0.4686 0.7607 0.6333; 0.8136 0.5808 0.5559; 0.7715 0.1312 0.5441; 0.1162 0.9489 0.4659; 0.0763 0.4984 0.4531; 0.4219 0.3167 0.3747; 0.3783 0.8696 0.3633; 0.7149 0.6890 0.2850; 0.6835 0.2411 0.2712"}}, "run_times": ["a crystal's r²SCAN+rVV10 relaxation in VASP, with steps from PET-MAD, 2 runs (12 atoms): 255 to 473 s each on 16 vCPUs (AMD EPYC).", "a search of the faces with the learned potential PET-MAD, 4 runs (72 to 84 atoms): 281 to 829 s each on 16 vCPUs (AMD EPYC, Intel Xeon).", "a film's r²SCAN+rVV10 relaxation in VASP, with steps from PET-MAD, 14 runs (72 to 84 atoms): 932 to 2,436 s each on 16 vCPUs (AMD EPYC, Intel Xeon).", "a search of the dopants' sites with the learned potential PET-MAD, 10 runs (84 atoms): 145 to 238 s each on 32 vCPUs (AMD EPYC, Intel Xeon).", "a search of the dopants' sites with the learned potential PET-MAD, 3 runs (84 atoms): 107 to 227 s each on 8 vCPUs (AMD EPYC).", "a film's single points in VASP, in r²SCAN+rVV10, r²SCAN, PBEsol and the LDA, with Bader's charges by critic2, 4 runs (84 atoms): 1,685 to 2,224 s each on 16 vCPUs (AMD EPYC, Intel Xeon).", "a film's one-shot HSE06 single point in VASP, after one in r²SCAN+rVV10, 4 runs (84 atoms): 1,444 to 2,262 s each on 32 vCPUs (AMD EPYC, Intel Xeon).", "a crystal's single points in VASP, in r²SCAN+rVV10, r²SCAN, PBEsol and the LDA, with Bader's charges by critic2, 2 runs (6 to 12 atoms): 170 to 233 s each on 8 vCPUs (AMD EPYC).", "a crystal's one-shot HSE06 single point in VASP, after one in r²SCAN+rVV10, 3 runs (6 to 12 atoms): 135 to 269 s each on 8 vCPUs (AMD EPYC).", "a crystal's r²SCAN+rVV10 relaxation in VASP, with steps from PET-MAD (6 atoms): 218 s on 8 vCPUs (AMD EPYC).", "a crystal's single points in VASP, in r²SCAN+rVV10, r²SCAN, PBEsol and the LDA, with Bader's charges by critic2 (12 atoms): 176 s on 16 vCPUs (AMD EPYC)."]}